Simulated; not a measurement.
{"formula": "SrCu2GeSe4", "space_group": "Ama2", "property": "point defect", "of": {"defect": "Cu vacancy"}, "method": {"name": "HSE06 supercell at one k-point, with the atoms held where r²SCAN left them after a search in PBEsol, and corrected for its size", "program": "VASP 6.6.1, with our DFT code for the band gap and the permittivities, and pydefect 0.10.1 for the correction"}, "notes": ["Charges from +1 to −1 were calculated, in a supercell of 48 atoms whose images lie 10.8 Å apart. There, at one mean-value k-point, away from Γ, VASP relaxed six defect structures with PBEsol, and then, with r²SCAN, the best at each charge that the defect held. A relaxation stops, often at its first step in the second functional, once it is predicted to gain under 4 meV more in the first or 8 meV in the second, and that gain is counted. One that runs out of steps may have up to 50 meV left. The size correction (after Kumagai and Oba) uses a static permittivity of 11.5 to 12.7 by axis.", "A shallow level's depth isn't the hybrid's own, since the model takes its mass and permittivity from the study in r²SCAN.", "The remaining notes are on the crystal's structure and ground state.", "r²SCAN puts Cu's and Ag's filled d levels too high, so such a compound's gap is typically 0.6 to 1.1 eV too narrow, and can close."], "caution": "Some of these results are doubtful; see the notes after them.", "values": {"host_band_gap_eV": 1.7, "stable_charges": [0, -1], "transition_levels": [{"charges": "0/-1", "above_valence_band_eV": 0.09, "below_conduction_band_eV": 1.61, "kind": "shallow acceptor"}]}, "structure": {"cell": {"a": 10.763, "b": 10.816, "c": 6.57}, "sites": [["Sr", "4a", 0, 0, 0], ["Cu", "8c", 0.1301, 0.2189, 0.4054], ["Ge", "4b", 0.25, 0.3536, 0.903], ["Se", "4b", 0.25, 0.0522, 0.2451], ["Se", "4b", 0.25, 0.3934, 0.2587], ["Se", "8c", 0.0765, 0.2471, 0.7589]], "relaxed_in": "r²SCAN", "starting_structure": "a calculated one from the Materials Project"}, "ground_state": {"method": "r²SCAN", "program": "our DFT code", "energy_above_hull_meV_per_atom": 12, "magnetic_order": "none"}, "notes_on_the_results": {"notes": ["VASP then ran HSE06 on two of the defect's structures and on the perfect cell, with the atoms held. Those are the states that were stable in r²SCAN or might become so, and the hybrid hasn't tested any other charge. The valence-band top is the perfect cell's highest level, moved by r²SCAN's step from its k-point to the true top, and the gap of 1.7 eV is HSE06's by our DFT code.", "As the Fermi level rises through the gap, the defect's charge goes from 0 to −1. (0/−1) is shallow: no deeper state of its hole was found, and a hydrogen-like model with a calculated band mass of 0.99 free-electron masses binds it by roughly 0.09 eV. No positive state was found to be stable in the gap.", "Counting from the valence-band top, the study from r²SCAN's energies, in the same gap, has (0/−1) shallow, about 0.09 eV from the valence-band top by a hydrogen-like model.", "At a charge of −1, its 4 nearest Se (at first 2.41 to 2.48 Å away) move by under 0.05 Å on average, and its nearest Cu (at first 2.58 Å away) moves about 0.1 Å inwards.", "In HSE06 some of the charge is in a band at a charge of 0, so that state is left out.", "These further numbers aren't settled. A state at a charge of 0 isn't counted, since some of the charge is in a band. If it is counted, then by HSE06's own states, at 0 and −1, (0/−1) lies 0.09 eV above the valence-band top. The energy of so spread a hole depends on the cell. At its one k-point, the perfect crystal's highest filled level lies 0.18 eV below the valence-band top, and the hole gains up to 0.11 eV by exchange with itself."], "on_the_method": {"known_error": "This sort of defect wasn't checked systematically, but donors' levels deeper than 0.1 eV were 0.3 eV from measured ones on average, and anion vacancies' 0.5 eV."}}, "run_times": {"this_property": ["Our DFT code, r²SCAN single point (16 atoms, 32 k-points): 11 s on 4 vCPUs (Intel Xeon 6975P-C).", "Our DFT code, HSE06 single point with band energies (16 atoms, 63 k-points, bands at 3 k-points): 6.8 min on 16 vCPUs (Intel Xeon).", "Our DFT code, r²SCAN single point with band energies (16 atoms, 63 k-points, bands at 4 k-points): 29 s on 4 vCPUs (Intel Xeon).", "Our DFT code, r²SCAN DFPT Γ-point phonons, permittivity and Born charges with their ground state (16 atoms, 75 k-points, 320-point k-mesh for the density and further k-points of its own for the field's response): 8.2 min on 16 vCPUs (AMD EPYC).", "pydefect, finite-size charge corrections, 6 runs: 2 to 4 s each on 4 vCPUs, summing to 15 s.", "Its runs, timed or not, include those on the perfect crystal, and the semilocal search for the defect's structures."]}}